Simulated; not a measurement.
{"formula": "ZrTi4Ir5", "space_group": "P4/mmm", "property": "orbital make-up of the electronic states", "method": {"name": "r²SCAN, with Löwdin's projections of the states", "program": "our DFT code", "known_error": "In our tests on 61 crystals, our DFT code and VASP agreed within 0.05 eV on a centre and 1 point on a share nine times in ten, but another choice of orbitals often changes a share by 10 to 60% of itself, and typically moves a centre by 0.1 eV, or by 0.3 for an early metal's d and 0.7 for a metal's p."}, "notes": ["Our DFT code projects the states on free atoms' orbitals, made orthogonal by Löwdin's method, and our own script averages over energy, so counts and shares are approximate.", "A shell's centre is the mean energy of the middle 80% of its filled states, over all its element's atoms, and its marks are the means around their 10% and 90% points. Its count includes its share of the bonds, so a formally empty shell has one too.", "Energies are from the Fermi level, and states are counted down to −12 eV, or −17 for Zr 4d and Ti 3d. A shell may have gaps between its marks, so its centre is a mean and needn't be a level. Weight in a distant band can pull a mark far out, and the centre too.", "Densities of states are of both spins, and are converged to about 5%, except beside narrow peaks and in dips. Those at the Fermi level are averaged over about 0.1 eV, so beside a steep edge they take in its tail.", "The rest of the states lies in shells that aren't named, such as most elements' outer s, or in no orbital, as between the atoms. Most metals' empty p shells aren't projected on, so their neighbours' counts and shares take in part of that weight.", "These states are calculated without spin–orbit coupling, which would split Ir 5d."], "structure": {"cell": {"a": 2.964, "c": 17.523}, "sites": [["Zr", "1a", 0, 0, 0], ["Ti", "2g", 0, 0, 0.2064], ["Ti", "2g", 0, 0, 0.4017], ["Ir", "1d", 0.5, 0.5, 0.5], ["Ir", "2h", 0.5, 0.5, 0.1175], ["Ir", "2h", 0.5, 0.5, 0.3012]], "relaxed_in": "r²SCAN", "starting_structure": "a calculated one from the Alexandria database"}, "values": {"filled_shells": {"Zr 4d": {"electrons_per_atom": 3.1, "centre_eV": -2.5, "lower_mark_eV": -5.3, "upper_mark_eV": -0.3}, "Ti 3d": {"electrons_per_atom": 2.8, "centre_eV": -3.05, "lower_mark_eV": -5.5, "upper_mark_eV": -0.4}, "Ir 5d": {"electrons_per_atom": 8.0, "centre_eV": -3.63, "lower_mark_eV": -5.4, "upper_mark_eV": -1.8}}, "states_at_the_fermi_level_per_eV_per_atom": 0.72, "mean_states_per_eV_per_atom_in_ranges_from_the_fermi_level": {"−1.5 to 0 eV": 0.5, "−0.3 to 0 eV": 0.76, "0 to 0.3 eV": 0.72, "0 to 1.5 eV": 1.19}, "shares_at_the_fermi_level_percent": {"Ti 3d": 52, "Ir 5d": 23, "Zr 4d": 14, "the rest": 11}, "states_at_the_fermi_level_per_eV_per_atom_of_its_element": {"Zr 4d": 1.0, "Ti 3d": 0.94, "Ir 5d": 0.33}}, "ground_state": {"method": "r²SCAN", "program": "our DFT code", "energy_above_hull_meV_per_atom": 38, "magnetic_order": "none"}, "notes_on_the_results": {"notes": ["Within 1.5 eV of the Fermi level the density of states, per eV and atom and averaged over about 0.1 eV, is highest (1.63) at the upper end of that range. Within 1.5 eV of the Fermi level it is lowest (0.39) at −0.60 eV."]}, "run_times": {"this_property": ["Our DFT code, r²SCAN single point with density of states (10 atoms, 432 k-points, 1,936-point k-mesh for the density of states): 20 s on 16 vCPUs (AMD EPYC)."]}}